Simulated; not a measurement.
{"series": "The (11-22)[1-100] symmetric tilt boundary in hcp crystals", "what_changes": "the crystal", "about": "These values are gathered from the members' own records, and the series may have further members that aren't given here. A pair of members is compared in the methods that have both. The methods disagree on it if two put it in opposite orders, each by more than any stated margin, and it's otherwise too close to tell if one is within that margin. Signs are counted likewise. A percentage is null where the mean size is within the margin. Agreement between methods doesn't show that they're right.", "quantities": [{"quantity": "the boundary's energy, in J/m²", "methods_and_checks": [{"for": ["Co"], "about": "DFT at 0 K in the DFT code, on the lowest form that a search with potentials found, but for any that was set aside. The parted faces keep the boundary's repeat, with no larger reconstruction, and may keep part of the boundary. This sort missed its lab check, of clean boundaries in metals. The median of three of our higher-energy boundaries stood for a polycrystal. The energies were measured hot, and ours are at 0 K. Works of separation are unchecked."}, {"for": ["Hf", "Os", "Re", "Ru", "Ti", "Zr"], "about": "DFT at 0 K in the DFT code, on the lowest form that a search with potentials found, but for any that was set aside. r²SCAN relaxed it, and PBEsol and RPBE are single points, scaled to their own bulk volumes. The parted faces keep the boundary's repeat, with no larger reconstruction, and may keep part of the boundary. This sort missed its lab check, of clean boundaries in metals. The median of three of our higher-energy boundaries stood for a polycrystal. The energies were measured hot, and ours are at 0 K. Works of separation are unchecked."}], "members": [{"member": "Co"}, {"member": "Hf", "note": "60% of the cell's atoms fit neither grain, so this is a wide layer, perhaps of another phase, whose energy needn't be a sharp boundary's and may depend on the cell.", "r²SCAN": 0.387, "PBEsol": 0.379, "RPBE": 0.394}, {"member": "Os", "r²SCAN": 0.894, "PBEsol": 0.945, "RPBE": 0.831}, {"member": "Re", "r²SCAN": 0.581, "PBEsol": 0.634, "RPBE": 0.56}, {"member": "Ru", "r²SCAN": 0.768, "PBEsol": 0.823, "RPBE": 0.707}, {"member": "Ti", "note": "In our r²SCAN single points the ω phase lies about 15 meV an atom below hcp, so an ω-like core would be favoured. With all its atoms free, the cleaved cell's thin grains or its second boundary changed, and r²SCAN's work of separation was 3.97 J/m². So the half of it around that boundary was held, which can leave the work a few per cent high. The grains are distorted even in their middles (an atom's neighbours lie up to 0.21 Å from their places), so the two boundaries interact. 82% of the cell's atoms fit neither grain, so this is a wide layer, perhaps of another phase, whose energy needn't be a sharp boundary's and may depend on the cell.", "r²SCAN": 0.128, "PBEsol": 0.137, "RPBE": 0.202}, {"member": "Zr", "note": "In our r²SCAN single points the ω phase lies about 15 meV an atom below hcp, so an ω-like core would be favoured. A lower candidate was set aside, since its grains had distorted to their middles or its relaxation hadn't ended. With all its atoms free, the cleaved cell's thin grains or its second boundary changed, and r²SCAN's work of separation was 3.42 J/m². So the half of it around that boundary was held, which can leave the work a few per cent high. 60% of the cell's atoms fit neither grain, so this is a wide layer, perhaps of another phase, whose energy needn't be a sharp boundary's and may depend on the cell.", "r²SCAN": 0.196, "PBEsol": 0.226, "RPBE": 0.237}]}, {"quantity": "the work of separation, in J/m²", "methods_and_checks": [{"for": ["Co"], "about": "DFT at 0 K in the DFT code, on the lowest form that a search with potentials found, but for any that was set aside. The parted faces keep the boundary's repeat, with no larger reconstruction, and may keep part of the boundary. This sort missed its lab check, of clean boundaries in metals. The median of three of our higher-energy boundaries stood for a polycrystal. The energies were measured hot, and ours are at 0 K. Works of separation are unchecked."}, {"for": ["Hf", "Os", "Re", "Ru", "Ti", "Zr"], "about": "DFT at 0 K in the DFT code, on the lowest form that a search with potentials found, but for any that was set aside. r²SCAN relaxed it, and PBEsol and RPBE are single points, scaled to their own bulk volumes. The parted faces keep the boundary's repeat, with no larger reconstruction, and may keep part of the boundary. This sort missed its lab check, of clean boundaries in metals. The median of three of our higher-energy boundaries stood for a polycrystal. The energies were measured hot, and ours are at 0 K. Works of separation are unchecked."}], "members": [{"member": "Co"}, {"member": "Hf", "note": "60% of the cell's atoms fit neither grain, so this is a wide layer, perhaps of another phase, whose energy needn't be a sharp boundary's and may depend on the cell.", "r²SCAN": 3.9, "PBEsol": 3.91, "RPBE": 3.29}, {"member": "Os", "r²SCAN": 7.27, "PBEsol": 7.6, "RPBE": 6.29}, {"member": "Re", "r²SCAN": 6.84, "PBEsol": 7.23, "RPBE": 6.04}, {"member": "Ru", "r²SCAN": 6.07, "PBEsol": 6.47, "RPBE": 5.13}, {"member": "Ti", "note": "In our r²SCAN single points the ω phase lies about 15 meV an atom below hcp, so an ω-like core would be favoured. With all its atoms free, the cleaved cell's thin grains or its second boundary changed, and r²SCAN's work of separation was 3.97 J/m². So the half of it around that boundary was held, which can leave the work a few per cent high. The grains are distorted even in their middles (an atom's neighbours lie up to 0.21 Å from their places), so the two boundaries interact. 82% of the cell's atoms fit neither grain, so this is a wide layer, perhaps of another phase, whose energy needn't be a sharp boundary's and may depend on the cell.", "r²SCAN": 4.15, "PBEsol": 4.45, "RPBE": 3.64}, {"member": "Zr", "note": "In our r²SCAN single points the ω phase lies about 15 meV an atom below hcp, so an ω-like core would be favoured. A lower candidate was set aside, since its grains had distorted to their middles or its relaxation hadn't ended. With all its atoms free, the cleaved cell's thin grains or its second boundary changed, and r²SCAN's work of separation was 3.42 J/m². So the half of it around that boundary was held, which can leave the work a few per cent high. 60% of the cell's atoms fit neither grain, so this is a wide layer, perhaps of another phase, whose energy needn't be a sharp boundary's and may depend on the cell.", "r²SCAN": 3.52, "PBEsol": 3.59, "RPBE": 3.01}]}, {"quantity": "the excess volume, in Å³/Å²", "methods_and_checks": [{"for": ["Co"], "about": "DFT at 0 K in the DFT code, on the lowest form that a search with potentials found, but for any that was set aside. The parted faces keep the boundary's repeat, with no larger reconstruction, and may keep part of the boundary. This sort missed its lab check, of clean boundaries in metals. The median of three of our higher-energy boundaries stood for a polycrystal. The energies were measured hot, and ours are at 0 K. Works of separation are unchecked."}, {"for": ["Hf", "Os", "Re", "Ru", "Ti", "Zr"], "about": "DFT at 0 K in the DFT code, on the lowest form that a search with potentials found, but for any that was set aside. r²SCAN relaxed it, and PBEsol and RPBE are single points, scaled to their own bulk volumes. The parted faces keep the boundary's repeat, with no larger reconstruction, and may keep part of the boundary. This sort missed its lab check, of clean boundaries in metals. The median of three of our higher-energy boundaries stood for a polycrystal. The energies were measured hot, and ours are at 0 K. Works of separation are unchecked."}], "members": [{"member": "Co"}, {"member": "Hf", "note": "60% of the cell's atoms fit neither grain, so this is a wide layer, perhaps of another phase, whose energy needn't be a sharp boundary's and may depend on the cell.", "r²SCAN": 0.09}, {"member": "Os", "r²SCAN": 0.14}, {"member": "Re", "r²SCAN": 0.09}, {"member": "Ru", "r²SCAN": 0.13}, {"member": "Ti", "note": "In our r²SCAN single points the ω phase lies about 15 meV an atom below hcp, so an ω-like core would be favoured. With all its atoms free, the cleaved cell's thin grains or its second boundary changed, and r²SCAN's work of separation was 3.97 J/m². So the half of it around that boundary was held, which can leave the work a few per cent high. The grains are distorted even in their middles (an atom's neighbours lie up to 0.21 Å from their places), so the two boundaries interact. 82% of the cell's atoms fit neither grain, so this is a wide layer, perhaps of another phase, whose energy needn't be a sharp boundary's and may depend on the cell.", "r²SCAN": 0.06}, {"member": "Zr", "note": "In our r²SCAN single points the ω phase lies about 15 meV an atom below hcp, so an ω-like core would be favoured. A lower candidate was set aside, since its grains had distorted to their middles or its relaxation hadn't ended. With all its atoms free, the cleaved cell's thin grains or its second boundary changed, and r²SCAN's work of separation was 3.42 J/m². So the half of it around that boundary was held, which can leave the work a few per cent high. 60% of the cell's atoms fit neither grain, so this is a wide layer, perhaps of another phase, whose energy needn't be a sharp boundary's and may depend on the cell.", "r²SCAN": 0.06}]}]}